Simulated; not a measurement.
{"formula": "LaAu2Ga", "space_group": "P6_3/mmc", "property": "orbital make-up of the electronic states", "method": {"name": "r²SCAN, with Löwdin's projections of the states", "program": "our DFT code", "known_error": "In our tests on 61 crystals, our DFT code and VASP agreed within 0.05 eV on a centre and 1 point on a share nine times in ten, but another choice of orbitals often changes a share by 10 to 60% of itself, and typically moves a centre by 0.1 eV, or by 0.3 for an early metal's d and 0.7 for a metal's p."}, "notes": ["Our DFT code projects the states on free atoms' orbitals, made orthogonal by Löwdin's method, and our own script averages over energy, so counts and shares are approximate.", "A shell's centre is the mean energy of the middle 80% of its filled states, over all its element's atoms, and its marks are the means around their 10% and 90% points. Its count includes its share of the bonds, so a formally empty shell has one too.", "Energies are from the Fermi level, and states are counted down to −12 eV, or −17 for La 5d, Ga 4s and Ga 4p. A shell may have gaps between its marks, so its centre is a mean and needn't be a level. Weight in a distant band can pull a mark far out, and the centre too.", "Densities of states are of both spins, and are converged to about 5%, except beside narrow peaks and in dips. Those at the Fermi level are averaged over about 0.1 eV, so beside a steep edge they take in its tail.", "The rest of the states lies in shells that aren't named, such as most elements' outer s, or in no orbital, as between the atoms. Most metals' empty p shells aren't projected on, so their neighbours' counts and shares take in part of that weight.", "The d shell of La is wide enough to take in part of the neighbours' states, so its weight in the filled states and at the Fermi level can be too high.", "The f shell of La is empty in the free atom, so its count is mixed in from other states, and its weight in the filled states and at the Fermi level depends much on the projection.", "These states are calculated without spin–orbit coupling, which would split Au 5d."], "values": {"filled_shells": {"La 5d": {"electrons_per_atom": 2.1, "centre_eV": -2.89, "lower_mark_eV": -6.6, "upper_mark_eV": -0.2}, "La 4f": {"electrons_per_atom": 0.2, "centre_eV": -2.39, "lower_mark_eV": -5.6, "upper_mark_eV": -0.2}, "Au 5d": {"electrons_per_atom": 9.5, "centre_eV": -4.92, "lower_mark_eV": -6.0, "upper_mark_eV": -3.8}, "Ga 4s": {"electrons_per_atom": 1.4, "centre_eV": -6.39, "lower_mark_eV": -8.5, "upper_mark_eV": -1.6}, "Ga 4p": {"electrons_per_atom": 2.3, "centre_eV": -2.85, "lower_mark_eV": -6.2, "upper_mark_eV": -0.3}}, "states_at_the_fermi_level_per_eV_per_atom": 0.61, "mean_states_per_eV_per_atom_in_ranges_from_the_fermi_level": {"−1.5 to 0 eV": 0.45, "−0.3 to 0 eV": 0.67, "0 to 0.3 eV": 0.75, "0 to 1.5 eV": 0.44}, "shares_at_the_fermi_level_percent": {"Ga 4p": 36, "La 5d": 34, "Au 5d": 10, "La 4f": 4, "Ga 4s": 3, "the rest": 14}, "states_at_the_fermi_level_per_eV_per_atom_of_its_element": {"La 5d": 0.84, "La 4f": 0.096, "Au 5d": 0.12, "Ga 4s": 0.066, "Ga 4p": 0.89}}, "structure": {"cell": {"a": 4.626, "c": 9.668}, "sites": [["La", "2c", "1/3", "2/3", 0.25], ["Au", "4f", "1/3", "2/3", 0.5808], ["Ga", "2a", 0, 0, 0]], "relaxed_in": "r²SCAN", "starting_structure": "a calculated one from the Open Quantum Materials Database"}, "ground_state": {"method": "r²SCAN", "program": "our DFT code", "energy_above_hull_meV_per_atom": 99, "magnetic_order": "none"}, "notes_on_the_results": {"notes": ["Within 1.5 eV of the Fermi level the density of states, per eV and atom and averaged over about 0.1 eV, is highest (0.82) at +0.20 eV. It stays above half of that from −0.83 to +0.58 eV. Within 1.5 eV of the Fermi level it is lowest (0.25) at +1.15 eV."]}, "run_times": {"this_property": ["Our DFT code, r²SCAN single point with density of states (8 atoms, 324 k-points, 1,792-point k-mesh for the density of states): 96 s on 4 vCPUs (Intel Xeon)."]}}